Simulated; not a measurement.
{"material": "Hf0.5Zr0.5O2 with Ga on 6.25% of the cation sites and compensating vacancies on 1.56% of the O sites, stress-free", "series": ["Hf0.5Zr0.5O2 with 2 X on cation sites and 1 anion vacancy, in a cell of 32 formula units, stress-free: the element X changes", "Fluorite oxides with 2 Ga on cation sites and 1 anion vacancy, in a cell of 32 formula units, stress-free: the host changes", "Hf0.5Zr0.5O2 with 2n Ga on cation sites and n anion vacancies, in a cell of 32 formula units, stress-free: the number n changes"], "method": "Plane-wave PAW DFT in our DFT code, with static nuclei, in a neutral periodic cell of 32 formula units, Hf15Zr15Ga2O63. Structures were searched with the learned potential PET-MAD, which also proposed the steps, and relaxed on r²SCAN+rVV10's forces at the k-point (¼, ¼, ¼). Values in r²SCAN, PBEsol and LDA are each relaxed again in that functional, on its own lattice, and HSE06's are single points on the r²SCAN+rVV10 structures. Energies, gaps and charges are taken on four k-points that include Γ, after a search for lower electronic states, which also tries spin in the main method, and in the others if the gap is narrow. A gap is between the last filled and the first empty level there, a defect's included. The smooth cutoff is centred at 570 eV, or 510 eV in HSE06. The cell's edges are free and its angles held, but for the monoclinic phase's own. The polar phase's long axis is a, its polar and spacer layers alternate along b, and its polar axis is c. Space groups are those of the pure oxides. Each phase was tested for a plateau by relaxing its atoms further, towards 0.001 eV/Å, and then its cell if they moved, and any fall of over 0.5 meV per formula unit was kept. The cations are in one fixed quasi-random arrangement. Coordinations are Hoppe's effective ones, with their weighted bond lengths. PET-MAD tried each compensating vacancy or guest anion on each site in turn, separately in each stress-free phase. The search for the tetragonal phase leans against forms in which Hf and Zr lose their eighth bond, and of two searches for a sevenfold phase, one that keeps it whole is preferred to one that half collapses. Two cells' levels are lined up by the mean electrostatic potential at their O atoms. There is no vibrational, surface or interface energy.", "known_errors": ["The checks against measurements give mean differences, for r²SCAN+rVV10 unless another method is named. Our marks were set beforehand. A value's is in brackets, and changes between compositions or stresses have to be within 50% of their size, with 80% going the right way.", "The polar phase's lattice constants, against measured ones of HfO2 with Ce, Y or Zr and of ZrO2: 0.6% off on 16 values (mark 1%). This met our marks.", "The HSE06 gap, against a film of Hf0.5Zr0.5O2: 6% too high on 1 value (mark 10%). This met our marks.", "The tetragonal phase's energy over the monoclinic's at 0 K, against the heats of that change in hot HfO2 and ZrO2: 28% too high on 2 values (mark 30%); the change is 98% off. This missed our marks.", "Whether the dopants with which one lab found a high remanent polarisation (Y, La, Sr, Ba, Nd, Sm and Er) favour polar over monoclinic HfO2, at 6.25%, more than those with a low one (Al, Ga, In, Mg, Co and Ni): 42 of 42 pairs go the right way. This met our marks. The order within either group wasn't tested.", "Which way HfO2's phases move with more Y, Sr, Ba, Mg or Ce, against experiment: 5 of 6 go the right way. This met our marks. The wrong one is Mg's.", "Other dopants weren't checked, nor the effects of vacancies or strain.", "VASP's r²SCAN+rVV10 differs by 6% on 23 energies (of 36 meV per formula unit on average).", "In undoped crystals, on 33 energies (of 47 meV per formula unit on average), the differences from the RPA are 6% for r²SCAN+rVV10, 33% for r²SCAN, 13% for PBEsol, 35% for LDA and 50% for HSE06.", "A doped cell's stress-free phases are searched twice, the second time harder. So a lower form may remain.", "Another quasi-random arrangement of the dopants changed 84 energies between phases by 24% on average, and 28 meV per formula unit at most."], "energy_over_the_polar_phase_meV_per_formula_unit": {"monoclinic (P2₁/c)": {"r²SCAN+rVV10": -33.6, "r²SCAN": -50.3, "PBEsol": -50.5, "LDA": -37.3, "HSE06": -62.0, "methods_agree_on_the_sign": "yes"}, "antipolar orthorhombic (Pbca)": {"r²SCAN+rVV10": -3.3, "r²SCAN": 1.2, "PBEsol": -1.9, "LDA": -3.8, "HSE06": 4.9, "methods_agree_on_the_sign": "no"}, "tetragonal (P4₂/nmc)": {"r²SCAN+rVV10": 12.8, "r²SCAN": 14.7, "PBEsol": 12.6, "LDA": 0.4, "HSE06": 15.9, "methods_agree_on_the_sign": "too close to tell"}}, "lowest_of_these": {"r²SCAN+rVV10": "monoclinic", "r²SCAN": "monoclinic", "PBEsol": "monoclinic", "LDA": "monoclinic", "HSE06": "monoclinic"}, "r²SCAN+rVV10_over_the_polar_phase_in_two_other_quasi_random_arrangements_searched_once_meV_per_formula_unit": [{"monoclinic": -36.4, "antipolar": -27.2, "tetragonal": 19.0, "Pbcn": 58.7}, {"monoclinic": -41.5, "antipolar": -10.9, "tetragonal": 4.4}], "changes": {"from": "Hf0.5Zr0.5O2, stress-free", "the monoclinic (P2₁/c) phase's energy over the polar phase's, in meV per formula unit": {"r²SCAN+rVV10": 5.3, "r²SCAN": 5.4, "PBEsol": 5.9, "LDA": 6.9, "HSE06": 3.6, "methods_agree_on_the_sign": "yes"}, "the antipolar orthorhombic (Pbca) phase's energy over the polar phase's, in meV per formula unit": {"r²SCAN+rVV10": 13.5, "r²SCAN": 14.2, "PBEsol": 12.1, "LDA": 12.1, "HSE06": 15.4, "methods_agree_on_the_sign": "yes"}, "the tetragonal (P4₂/nmc) phase's energy over the polar phase's, in meV per formula unit": {"r²SCAN+rVV10": -41.1, "r²SCAN": -41.7, "PBEsol": -37.9, "LDA": -38.8, "HSE06": -38.3, "methods_agree_on_the_sign": "yes"}, "the polar phase's gap, in eV": {"r²SCAN+rVV10": -0.56, "r²SCAN": -0.54, "PBEsol": -0.46, "LDA": -0.47, "HSE06": -0.58, "methods_agree_on_the_sign": "yes"}, "the polar phase's last filled and first empty levels, in eV": {"HSE06": [0.04, -0.53]}}, "phases": {"polar orthorhombic (Pca2₁)": {"search": "PET-MAD relaxed 91 starts, of which 91 kept this phase, and r²SCAN+rVV10 refined 14.", "r²SCAN+rVV10": {"a_b_c_A": [5.243, 5.027, 5.06], "volume_per_cation_site_A3": 33.34, "by_element": {"Ga": {"coordination": 4.9, "bond_A": 1.963, "bader_charge_e": 2.01}, "Hf": {"coordination": 6.7, "bond_A": 2.128, "bader_charge_e": 2.73}, "Zr": {"coordination": 6.5, "bond_A": 2.136, "bader_charge_e": 2.69}, "O": {"coordination": 3.3, "bond_A": 2.121, "bader_charge_e": -1.35}}, "mean_anion_shifts_from_fluorite_A": {"tetragonal_along_a": 0.351, "polar_along_c": 0.246, "antipolar_along_c": 0.248}, "rms_shift_from_the_pure_phase_A": 0.13}, "r²SCAN": {"a_b_c_A": [5.264, 5.038, 5.074]}, "PBEsol": {"a_b_c_A": [5.235, 5.023, 5.054]}, "LDA": {"a_b_c_A": [5.185, 4.986, 5.013]}, "gap_eV": {"r²SCAN+rVV10": 4.02, "r²SCAN": 4.04, "PBEsol": 3.57, "LDA": 3.58, "HSE06": 5.14}, "lowest_sites_found": [{"what": "anion vacancy", "bonded_sites": ["Ga", "Zr", "Zr"], "nearest_dopant_A": 2.1}]}, "monoclinic (P2₁/c)": {"search": "PET-MAD relaxed 91 starts, of which 91 kept this phase, and r²SCAN+rVV10 refined 10.", "r²SCAN+rVV10": {"a_b_c_A": [5.29, 5.114, 5.169], "angles_deg": [90.0, 90.0, 99.2], "volume_per_cation_site_A3": 34.51, "by_element": {"Ga": {"coordination": 5.2, "bond_A": 1.988, "bader_charge_e": 2.0}, "Hf": {"coordination": 6.6, "bond_A": 2.123, "bader_charge_e": 2.72}, "Zr": {"coordination": 6.6, "bond_A": 2.131, "bader_charge_e": 2.68}, "O": {"coordination": 3.4, "bond_A": 2.12, "bader_charge_e": -1.35}}}, "r²SCAN": {"a_b_c_A": [5.32, 5.135, 5.17], "angles_deg": [90.0, 90.0, 99.4]}, "PBEsol": {"a_b_c_A": [5.29, 5.114, 5.162], "angles_deg": [90.0, 90.0, 99.5]}, "LDA": {"a_b_c_A": [5.233, 5.068, 5.13], "angles_deg": [90.0, 90.0, 99.4]}, "gap_eV": {"r²SCAN+rVV10": 4.21, "r²SCAN": 4.25, "PBEsol": 3.68, "LDA": 3.67, "HSE06": 5.35}, "last_filled_and_first_empty_levels'_shifts_from_the_polar_phase_eV": {"HSE06": [0.03, 0.23]}, "lowest_sites_found": [{"what": "anion vacancy", "bonded_sites": ["Ga", "Hf", "Zr"], "nearest_dopant_A": 2.1}]}, "antipolar orthorhombic (Pbca)": {"search": "PET-MAD relaxed 91 starts, of which 91 kept this phase, and r²SCAN+rVV10 refined 17.", "r²SCAN+rVV10": {"a_b_c_A": [5.219, 5.003, 5.065], "volume_per_cation_site_A3": 33.07, "by_element": {"Ga": {"coordination": 5.0, "bond_A": 1.983, "bader_charge_e": 2.0}, "Hf": {"coordination": 6.8, "bond_A": 2.132, "bader_charge_e": 2.73}, "Zr": {"coordination": 6.7, "bond_A": 2.141, "bader_charge_e": 2.68}, "O": {"coordination": 3.4, "bond_A": 2.125, "bader_charge_e": -1.35}}}, "r²SCAN": {"a_b_c_A": [5.229, 5.017, 5.08]}, "PBEsol": {"a_b_c_A": [5.214, 4.998, 5.059]}, "LDA": {"a_b_c_A": [5.174, 4.959, 5.016]}, "gap_eV": {"r²SCAN+rVV10": 4.11, "r²SCAN": 4.17, "PBEsol": 3.62, "LDA": 3.6, "HSE06": 5.26}, "last_filled_and_first_empty_levels'_shifts_from_the_polar_phase_eV": {"HSE06": [0.0, 0.11]}, "lowest_sites_found": [{"what": "anion vacancy", "bonded_sites": ["Ga", "Zr", "Zr"], "nearest_dopant_A": 2.1}]}, "tetragonal (P4₂/nmc)": {"search": "PET-MAD relaxed 99 starts, of which 99 kept this phase, and r²SCAN+rVV10 refined 18.", "r²SCAN+rVV10": {"a_b_c_A": [5.179, 5.054, 5.055], "volume_per_cation_site_A3": 33.07, "by_element": {"Ga": {"coordination": 4.0, "bond_A": 1.891, "bader_charge_e": 1.99}, "Hf": {"coordination": 6.4, "bond_A": 2.126, "bader_charge_e": 2.73}, "Zr": {"coordination": 6.6, "bond_A": 2.149, "bader_charge_e": 2.7}, "O": {"coordination": 3.2, "bond_A": 2.12, "bader_charge_e": -1.35}}, "rms_shift_from_the_pure_phase_A": 0.16, "share_of_Hf_and_Zr_with_eight_bonds_of_those_that_vacancies_allow": 0.95}, "r²SCAN": {"a_b_c_A": [5.206, 5.067, 5.078]}, "PBEsol": {"a_b_c_A": [5.162, 5.048, 5.049]}, "LDA": {"a_b_c_A": [5.095, 5.008, 5.011]}, "gap_eV": {"r²SCAN+rVV10": 4.67, "r²SCAN": 4.65, "PBEsol": 4.16, "LDA": 4.14, "HSE06": 5.81}, "last_filled_and_first_empty_levels'_shifts_from_the_polar_phase_eV": {"HSE06": [-0.14, 0.53]}, "lowest_sites_found": [{"what": "anion vacancy", "bonded_sites": ["Ga", "Hf", "Hf", "Hf"], "nearest_dopant_A": 2.4}]}, "non-polar orthorhombic (Pbcn)": {"search": "PET-MAD relaxed 123 starts, of which 108 kept this phase, and r²SCAN+rVV10 refined 17.", "not_found": "In r²SCAN+rVV10 it relaxed to a structure nearer to the tetragonal phase. It ended 0.26 Å rms from the pure tetragonal phase, with 1 atom over 0.7 Å from its sites, and 16% of the way to the polar phase. That end lies at +16.0 meV per formula unit from the polar phase."}}, "r²SCAN+rVV10_structure_of_the_polar_phase": {"cell_A": [[10.487, 0.0, 0.0], [0.0, 10.054, 0.0], [0.0, 0.0, 10.12]], "fractional_positions": {"Ga": "0.9993 0.0043 0.0078; 0.2247 0.4953 0.2667", "Hf": "0.0151 0.0079 0.5011; 0.9835 0.2350 0.7570; 0.0134 0.5069 0.5020; 0.9935 0.7437 0.2481; 0.2657 0.2433 0.4988; 0.2628 0.7355 0.4898; 0.4848 0.2486 0.2509; 0.4822 0.2470 0.7511; 0.5230 0.5098 0.9962; 0.5147 0.5088 0.4958; 0.4896 0.7415 0.2499; 0.7307 0.0098 0.7487; 0.7638 0.2425 0.9985; 0.7671 0.2415 0.4996; 0.7705 0.7467 0.9992", "Zr": "0.9868 0.2398 0.2476; 0.0201 0.5074 0.0038; 0.9834 0.7457 0.7495; 0.2350 0.0094 0.2473; 0.2418 0.0124 0.7428; 0.2633 0.2500 0.0117; 0.2329 0.5088 0.7460; 0.2721 0.7266 0.0149; 0.5099 0.0104 0.9978; 0.5147 0.0087 0.4961; 0.4788 0.7423 0.7439; 0.7355 0.0098 0.2453; 0.7400 0.5075 0.2497; 0.7355 0.5106 0.7462; 0.7657 0.7428 0.4962", "O": "0.1369 0.1468 0.1330; 0.1153 0.1422 0.3808; 0.1363 0.1482 0.6307; 0.1045 0.0987 0.8839; 0.0694 0.4052 0.1792; 0.1809 0.4089 0.4331; 0.0634 0.4082 0.6821; 0.1815 0.4063 0.9213; 0.1501 0.6270 0.1384; 0.1111 0.6426 0.3801; 0.1330 0.6444 0.6263; 0.1199 0.6572 0.8837; 0.0842 0.8940 0.1393; 0.1764 0.9028 0.4158; 0.0722 0.9088 0.6762; 0.3864 0.1135 0.1270; 0.3651 0.1066 0.3751; 0.3841 0.1083 0.6255; 0.3553 0.1188 0.8758; 0.3192 0.3536 0.1841; 0.4339 0.3385 0.4318; 0.3172 0.3431 0.6759; 0.4347 0.3451 0.9297; 0.4056 0.6218 0.1121; 0.3605 0.6003 0.3612; 0.3820 0.6073 0.6168; 0.3683 0.6052 0.8711; 0.3260 0.8462 0.1761; 0.4310 0.8374 0.4259; 0.3136 0.8426 0.6652; 0.3930 0.8634 0.9109; 0.6341 0.1463 0.1232; 0.6162 0.1466 0.3734; 0.6338 0.1461 0.6246; 0.6068 0.1438 0.8745; 0.5706 0.4115 0.1769; 0.6825 0.4097 0.4305; 0.5654 0.4129 0.6785; 0.6874 0.4113 0.9255; 0.6474 0.6439 0.1244; 0.6157 0.6426 0.3735; 0.6314 0.6462 0.6218; 0.6149 0.6506 0.8739; 0.5699 0.9076 0.1715; 0.6797 0.9088 0.4238; 0.5637 0.9110 0.6771; 0.6738 0.9072 0.9253; 0.8872 0.1023 0.1172; 0.8655 0.1056 0.3737; 0.8857 0.1057 0.6237; 0.8501 0.1169 0.8677; 0.8188 0.3388 0.1761; 0.9306 0.3420 0.4271; 0.8191 0.3401 0.6789; 0.9383 0.3374 0.9326; 0.8952 0.6122 0.1253; 0.8677 0.6083 0.3742; 0.8827 0.6079 0.6241; 0.8672 0.6103 0.8759; 0.8246 0.8437 0.1766; 0.9328 0.8455 0.4216; 0.8172 0.8447 0.6737; 0.9320 0.8543 0.9221"}}, "notes_on_the_results": {"doubts": ["Of the Hf and Zr that could have eight bonds in the tetragonal cell, fewer keep them in r²SCAN (57%) than in r²SCAN+rVV10 (95%). So that cell has distorted there, and part of the difference between the functionals is one of structure."]}, "run_times": ["one phase's search with PET-MAD, and its r²SCAN+rVV10 relaxations in our DFT code, 15 runs (95 atoms): 410 to 1,706 s each on 4 vCPUs (AMD EPYC).", "one phase's search with PET-MAD, and its r²SCAN+rVV10 relaxations in our DFT code, 5 runs (95 atoms): 730 to 2,903 s each on 8 vCPUs (AMD EPYC).", "tighter r²SCAN+rVV10 relaxations of the phases in our DFT code, 13 runs (95 atoms): 74 to 222 s each on 8 vCPUs (Intel Xeon).", "r²SCAN+rVV10 single points in our DFT code, with a search for lower electronic states and Bader charges (95 atoms): 1,031 s on 16 vCPUs (AMD EPYC).", "the phases, bands and saddle relaxed again in r²SCAN, in our DFT code, with steps from PET-MAD (95 atoms): 2,305 s on 8 vCPUs (AMD EPYC).", "tighter r²SCAN relaxations of the phases in our DFT code (95 atoms): 627 s on 8 vCPUs (Intel Xeon).", "r²SCAN single points in our DFT code, with a search for lower electronic states (95 atoms): 452 s on 16 vCPUs (AMD EPYC).", "the phases, bands and saddle relaxed again in PBEsol, in our DFT code, with steps from PET-MAD (95 atoms): 1,233 s on 8 vCPUs (AMD EPYC).", "tighter PBEsol relaxations of the phases in our DFT code (95 atoms): 239 s on 8 vCPUs (Intel Xeon).", "PBEsol single points in our DFT code, with a search for lower electronic states (95 atoms): 125 s on 16 vCPUs (AMD EPYC).", "the phases, bands and saddle relaxed again in LDA, in our DFT code, with steps from PET-MAD (95 atoms): 1,704 s on 8 vCPUs (AMD EPYC).", "tighter LDA relaxations of the phases in our DFT code (95 atoms): 203 s on 8 vCPUs (Intel Xeon).", "LDA single points in our DFT code, with a search for lower electronic states (95 atoms): 85 s on 16 vCPUs (AMD EPYC).", "HSE06 single points in our DFT code, with a search for lower electronic states (95 atoms): 76 s on one H200.", "r²SCAN+rVV10 single points in our DFT code, with a search for lower electronic states, 2 runs (95 atoms): 162 to 182 s each on 8 vCPUs (AMD EPYC)."]}